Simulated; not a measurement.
{"formula": "La3Ir2Si4", "space_group": "C2/m", "property": "Bader charges", "method": {"name": "r²SCAN, with Bader's analysis of the density", "program": "our DFT code", "known_error": "In our tests on over 100 crystals, our DFT code's and VASP's mean charges of an element differed by 0.01 e in the median, and by about 0.3 e at most, in perchlorates, where our DFT code's match a calculation with all the electrons."}, "notes": ["Sites are numbered by element in the order of the structure's list, and are given only where an element's atoms differ by 0.05 e or more.", "A Bader charge is not an oxidation state: in a salt it's usually smaller, and in an alloy it also counts how the atoms share the space.", "Our own script averages the atoms' charges, and gives any maximum of the density on a bond between two like atoms of a non-metal or metalloid to those atoms.", "Electrons between the atoms, as in an electride, count as an atom's unless the density has a maximum there.", "The values leave out spin–orbit coupling."], "structure": {"cell": {"a": 11.719, "b": 4.186, "c": 8.243, "beta": 109.1}, "sites": [["La", "2a", 0, 0, 0], ["La", "4i", 0.398, 0, 0.3116], ["Ir", "4i", 0.2994, 0, 0.6415], ["Si", "4i", 0.1184, 0, 0.3957], ["Si", "4i", 0.2787, 0, 0.9234]], "relaxed_in": "r²SCAN", "starting_structure": "a calculated one from the Alexandria database"}, "values": {"mean_charges_e": {"La": 1.4, "Ir": -1.86, "Si": -0.12}, "charges_of_unlike_sites_e": {"Si1": 0.34, "Si2": -0.57}, "mean_basin_volumes_Å3": {"La": 22.1, "Ir": 24.9, "Si": 18.8}}, "ground_state": {"method": "r²SCAN", "program": "our DFT code", "energy_above_hull_meV_per_atom": 72, "magnetic_order": "none"}, "notes_on_the_results": {"notes": ["The remaining notes are on the crystal's structure and ground state.", "Another structure of this formula, one from Alexandria in space group C2/m too but with its atoms arranged differently, lies 20 meV per atom below the crystal."]}, "run_times": {"this_property": ["Our DFT code, r²SCAN single point with Bader charges (9 atoms, 480 k-points): 22 s on 16 vCPUs (Intel Xeon)."]}}